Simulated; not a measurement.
{"formula": "ScHBrCl", "space_group": "P6_3mc", "property": "lattice thermal conductivity", "of": {"temperature_K": 600}, "method": {"name": "the phonons' Boltzmann equation with three-phonon, four-phonon and isotope scattering, and wave-like tunnelling between branches, on forces from r²SCAN+rVV10", "program": "The DFT code, phono3py 4.13 and FourPhonon 1.3, with our own scripts for the force constants", "known_error": "In our test of r²SCAN+rVV10 near 300 K on 14 crystals of layers or chains, and none of molecules, it was typically a factor of 1.4 from the measured value, and mostly too high. None of those was a metal or a magnet, or held hydrogen."}, "notes": ["Br and Cl are ordered here on sites with like surroundings, over which a real sample may mix them at random. The conductivity is the ordered model's. Scattering by disorder is left out, so the disordered alloy's may be several times lower, above all where it mixes unlike masses.", "The conductivity is a mean over directions, for the perfect lattice as it is at 0 K, whether or not that survives to this temperature.", "The force constants were fitted to the forces in 108 randomly displaced supercells, with Born charges found by perturbation theory with r²SCAN.", "Across weak bonds the value is the least sure: in three layered crystals, other random supercells moved it by 11 to 24%, and the ratio of the best direction to the worst by up to 37%.", "The strongest bonds set the cubic forces' share, which says little of a loosely held atom.", "The carriers' medians are weighted by the heat that each mode carries, and that of the free path needn't be the product of the other two. These medians follow whichever modes still carry the heat, so more scattering can raise them.", "The carriers' speed along a direction is only its part that way, and the figures that name no direction are of the mean.", "Branches are counted from the lowest at each wavevector.", "The phonons' mesh has 1,445 wavevectors, and a listed mode's share of the heat is that of all its equivalent wavevectors together. The modes nearest Γ also stand for the longer waves that the mesh misses, so their shares, and those of the lowest frequencies, depend on the mesh.", "Tunnelling between branches is in the conductivity, and is left out of the shares of the heat and of the medians.", "The grains' walls are taken to scatter every phonon. The values by axis within one grain include tunnelling.", "Hydrogen's zero-point motion is large, and its effect on the force constants is left out. In our test, r²SCAN gave LiH 1.5 times its measured conductivity, and NaH 3 times a pressed pellet's.", "Wavevectors q are in the reciprocal axes of the conventional cell.", "The remaining notes are on the crystal's structure and ground state.", "The gap of a halide in r²SCAN+rVV10 is typically 25 to 35% too narrow, by our tests."], "caution": "Some of these results are doubtful; see the notes after them.", "values": {"conductivity_W_per_m_K": 4.5, "conductivity_by_axis_W_per_m_K": {"a": 6.5, "b": 6.5, "c": 0.69}, "isotopically_pure_conductivity_W_per_m_K": 4.6, "conductivity_in_100_nm_grains_W_per_m_K": 3.7, "conductivity_by_axis_within_one_100_nm_grain_W_per_m_K": {"a": 5.3, "b": 5.3, "c": 0.48}, "frequency_below_which_heat_is_carried_in_100_nm_grains_cm-1": {"50%": 78, "90%": 163}, "percent_of_heat_by_the_lowest_three_branches_in_100_nm_grains": 47, "lattice_thermal_diffusivity_mm2_per_s": 2.2, "isochoric_heat_capacity_MJ_per_m3_K": 2.02, "heat_carriers": {"median_free_path_nm": 14, "median_speed_km_per_s": 2.9, "median_lifetime_ps": 4.3, "percent_of_heat_capacity_that_carries_half_the_heat": 3.2}, "heat_carriers_along_the_best_direction": {"median_speed_km_per_s": 2.6, "median_lifetime_ps": 4.3, "percent_of_heat_capacity_that_carries_half_the_heat": 2.0}, "heat_carriers_along_the_worst_direction": {"median_speed_km_per_s": 1.8, "median_lifetime_ps": 12, "percent_of_heat_capacity_that_carries_half_the_heat": 0.11}, "frequency_below_which_heat_is_carried_cm-1": {"50%": 73, "90%": 147}, "percent_of_heat_by_frequency_cm-1": {"0 to 25": 7, "25 to 50": 26, "50 to 75": 21, "75 to 100": 16, "100 to 125": 14, "125 to 150": 6, "150 to 175": 3, "175 to 200": 1, "200 to 225": 1, "over 225": 5}, "percent_of_heat_by_branch": {"1": 19, "2": 17, "3": 11, "4": 15, "5": 16, "6": 11, "7 to 24": 11}, "modes_that_carry_the_most_heat": [{"branch": 4, "at": "q = (1/17, 0, 1/5)", "equivalent_wavevectors": 12, "frequency_cm-1": 38, "speed_km_per_s": 5.6, "lifetime_ps": 15, "percent_of_heat": 4.1}, {"branch": 4, "at": "q = (1/17, 0, 0)", "equivalent_wavevectors": 6, "frequency_cm-1": 38, "speed_km_per_s": 5.7, "lifetime_ps": 17, "percent_of_heat": 2.8}, {"branch": 5, "at": "q = (1/17, 0, 2/5)", "equivalent_wavevectors": 12, "frequency_cm-1": 40, "speed_km_per_s": 5.1, "lifetime_ps": 13, "percent_of_heat": 2.5}, {"branch": 2, "at": "q = (1/17, 0, 1/5)", "equivalent_wavevectors": 12, "frequency_cm-1": 23, "speed_km_per_s": 3.3, "lifetime_ps": 17, "percent_of_heat": 1.6}, {"branch": 5, "at": "q = (1/17, 0, 1/5)", "equivalent_wavevectors": 12, "frequency_cm-1": 42, "speed_km_per_s": 4.3, "lifetime_ps": 12, "percent_of_heat": 1.4}, {"branch": 5, "at": "q = (1/17, 1/17, 1/5)", "equivalent_wavevectors": 12, "frequency_cm-1": 64, "speed_km_per_s": 5.2, "lifetime_ps": 6.6, "percent_of_heat": 1.3}, {"branch": 2, "at": "q = (1/17, 0, 0)", "equivalent_wavevectors": 6, "frequency_cm-1": 22, "speed_km_per_s": 3.4, "lifetime_ps": 21, "percent_of_heat": 1.3}, {"branch": 1, "at": "q = (1/17, 0, 2/5)", "equivalent_wavevectors": 12, "frequency_cm-1": 26, "speed_km_per_s": 3.0, "lifetime_ps": 18, "percent_of_heat": 1.2}], "heat_capacity_weighted_anharmonic_linewidth_percent_of_frequency": 3.3, "cubic_forces_at_classical_thermal_displacements_percent_of_harmonic": 25, "four_phonon_percent_of_heat_carrying_phonons_scattering": 9, "tunnelling_percent_of_conductivity": 2}, "structure": {"cell": {"a": 3.528, "c": 13.355}, "sites": [["Sc", "2a", 0, 0, 0], ["H", "2b", "1/3", "2/3", 0.0021], ["Br", "2b", "1/3", "2/3", 0.6391], ["Cl", "2b", "1/3", "2/3", 0.3748]], "relaxed_in": "r²SCAN+rVV10", "starting_structure": "a calculated one from the Open Quantum Materials Database"}, "ground_state": {"method": "r²SCAN+rVV10", "program": "dft", "energy_above_hull_meV_per_atom": 4, "magnetic_order": "none"}, "notes_on_the_results": {"notes": ["The conductivity would be 11% higher without four-phonon scattering, and 6% lower in the relaxation-time approximation.", "Our own correction for the longest sound waves, which phono3py's mesh samples poorly, gives 6% of the conductivity.", "By the fitted force constants, the lowest optical mode at Γ is 22 cm⁻¹, moving the atoms mostly perpendicular to c, with 50% of its kinetic energy on Br, 29% on Sc and 21% on Cl; and the lowest mode of the waves that double the cell, at A, is 16 cm⁻¹, moving the atoms mostly perpendicular to c, with 50% of its kinetic energy on Br, 28% on Sc and 22% on Cl. Under 40 cm⁻¹ the fit can be off by tens of cm⁻¹, and can hide a weak instability. A mode can be low because its atoms are heavy, so these shares needn't show which atom is held most loosely.", "A separate calculation of its harmonic spectrum, by frozen waves, found no imaginary mode at its own wavevectors."]}, "run_times": {"this_property": ["Drawing of randomly displaced supercells: 1 s on 4 vCPUs (AMD EPYC).", "r²SCAN+rVV10 single point, 110 runs: from 5 s (24 atoms, 4 k-points) to 28 s (24 atoms, 18 k-points) on 4 vCPUs, summing to 29 min.", "r²SCAN+rVV10 single point, 2 runs (40 atoms, 12 k-points): 11 to 15 s each on 16 vCPUs (Intel Xeon).", "r²SCAN DFPT permittivity and Born charges with their ground state (8 atoms, 98 k-points, further k-points of its own for the field's response): 34 s on 4 vCPUs (Intel Xeon).", "phono3py and FourPhonon, phonon Boltzmann transport with three-phonon scattering and randomly sampled four-phonon processes, after a fit of force constants to given forces (8 atoms, 1,445 three-phonon q-points): 3.1 min on 16 vCPUs (Intel Xeon).", "Together these used 2.9 vCPU-hours."]}}